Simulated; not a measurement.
{"formula": "C15H15F3O", "space_group": "P2_1", "property": "orbital make-up of the electronic states", "method": {"name": "r²SCAN+rVV10, with Löwdin's projections of the states", "program": "our DFT code", "known_error": "In our tests on 61 crystals, our DFT code and VASP agreed within 0.05 eV on a centre and 1 point on a share nine times in ten, but another choice of orbitals often changes a share by 10 to 60% of itself, and typically moves a centre by 0.1 eV, or by 0.3 for an early metal's d and 0.7 for a metal's p."}, "notes": ["Our DFT code projects the states on free atoms' orbitals, made orthogonal by Löwdin's method, and our own script averages over energy, so counts and shares are approximate.", "A shell's centre is the mean energy of the middle 80% of its filled states, over all its element's atoms, and its marks are the means around their 10% and 90% points. Its count includes its share of the bonds, so a formally empty shell has one too.", "What a shell has below the lowest energy that is counted, as in the 2s bands of N, O and F, is left out, so its count can be short.", "Energies are from the valence-band top, and states are counted down to −12 eV. A shell may have gaps between its marks, so its centre is a mean and needn't be a level. Weight in a distant band can pull a mark far out, and the centre too.", "The shares of the highest filled and the lowest empty state are means over any states that are degenerate with them. Those within 0.3 eV can differ, since a flatter band nearby can outweigh that state.", "The rest of the states lies in shells that aren't named, such as most elements' outer s, or in no orbital, as between the atoms.", "The remaining notes are on the crystal's structure and ground state.", "In a crystal of molecules, the gap in r²SCAN+rVV10 was typically 35 to 45% narrower than by G₀W₀ in our tests."], "values": {"filled_shells": {"C 2p": {"electrons_per_atom": 2.7, "centre_eV": -4.87, "lower_mark_eV": -9.2, "upper_mark_eV": -1.3}, "H 1s": {"electrons_per_atom": 0.7, "centre_eV": -5.43, "lower_mark_eV": -9.5, "upper_mark_eV": -2.8}, "O 2p": {"electrons_per_atom": 4.3, "centre_eV": -4.78, "lower_mark_eV": -8.9, "upper_mark_eV": -1.1}, "F 2p": {"electrons_per_atom": 5.1, "centre_eV": -6.36, "lower_mark_eV": -9.9, "upper_mark_eV": -4.6}}, "shares_within_0.3_eV_of_the_valence_band_top_percent": {"C 2p": 70, "O 2p": 22, "H 1s": 6, "the rest": 2}, "shares_within_0.3_eV_of_the_conduction_band_bottom_percent": {"C 2p": 88, "H 1s": 3, "the rest": 9}, "shares_of_the_highest_filled_state_percent": {"C 2p": 68, "O 2p": 24, "H 1s": 5, "F 2p": 1, "the rest": 2}, "shares_of_the_lowest_empty_state_percent": {"C 2p": 88, "H 1s": 3, "the rest": 8}}, "structure": {"cell": {"a": 10.395, "b": 5.326, "c": 12.248, "beta": 113.19}, "sites": [["C", "2a", 0.0057, -0.0013, 0.2225], ["C", "2a", 0.0059, 0.3414, 0.3508], ["C", "2a", 0.0503, 0.7235, 0.7586], ["C", "2a", 0.1191, 0.8868, 0.3107], ["C", "2a", 0.1223, 0.2356, 0.442], ["C", "2a", 0.1486, 0.6103, 0.9617], ["C", "2a", 0.176, 0.0096, 0.4201], ["C", "2a", 0.1714, 0.7926, 0.8718], ["C", "2a", 0.1891, 0.3648, 0.5598], ["C", "2a", 0.2376, 0.3115, 0.1361], ["C", "2a", 0.2753, 0.5, 0.06], ["C", "2a", 0.3099, 0.765, 0.8591], ["C", "2a", 0.3677, 0.2293, 0.2441], ["C", "2a", 0.4245, 0.4328, 0.3282], ["C", "2a", 0.4665, 0.6063, 0.3963], ["H", "2a", 0.0386, 1.0152, 0.6339], ["H", "2a", 0.0835, 0.709, 0], ["H", "2a", 0.1116, 0.4164, 0.5956], ["H", "2a", 0.1639, 0.7132, 0.2959], ["H", "2a", 0.1669, 0.9881, 0.8974], ["H", "2a", 0.1607, 0.3911, 0.167], ["H", "2a", 0.1891, 0.1448, 0.0839], ["H", "2a", 0.24, 0.5396, 0.5517], ["H", "2a", 0.2668, 0.929, 0.4903], ["H", "2a", 0.2683, 0.2466, 0.6243], ["H", "2a", 0.3349, 0.6546, 0.1162], ["H", "2a", 0.3438, 0.4098, 0.0234], ["H", "2a", 0.3407, 0.0727, 0.2888], ["H", "2a", 0.4481, 0.1597, 0.2147], ["H", "2a", 0.5056, 0.7559, 0.4589], ["O", "2a", 0.0617, 0.4065, 0.8899], ["F", "2a", 0.3153, 0.9138, 0.772], ["F", "2a", 0.3343, 0.5287, 0.8327], ["F", "2a", 0.4187, 0.8322, 0.9594]], "relaxed_in": "r²SCAN+rVV10", "starting_structure": "a measured one from the Crystallography Open Database"}, "ground_state": {"method": "r²SCAN+rVV10", "program": "our DFT code", "energy_above_hull_meV_per_atom": 232, "magnetic_order": "none"}, "notes_on_the_results": {"notes": ["The remaining notes are on the crystal's structure and ground state.", "Its volume ends 8% smaller than in the measured structure from which it began. The calculation leaves out thermal and zero-point expansion."]}, "run_times": {"this_property": ["Our DFT code, r²SCAN+rVV10 single point with density of states (68 atoms, 45 k-points, 330-point k-mesh for the density of states): 2.2 min on 16 vCPUs (AMD EPYC)."]}}